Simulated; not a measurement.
{"formula": "CsRa2Cr2F11", "space_group": "I4/mmm", "property": "band gap", "method": {"name": "HSE06, without phonons or spin–orbit coupling, but for the values that name the coupling", "program": "dft", "known_error": "In our tests on 44 magnetic insulators of 3d metals, HSE06 missed the measured gap, mostly an edge of absorption, by 0.7 eV on average, and was usually too wide."}, "notes": ["Excitations within a partly filled d shell can absorb light far below this gap.", "That is with the moments along c, and is only an estimate, since a magnet's band edges may be other states in the two methods.", "Coordinates of k are in the reciprocal axes of the conventional cell.", "The remaining notes are on the crystal's structure and ground state.", "Nearly all the compounds of Ra from which the hull is built are copies of like elements' compounds, so a missing competing phase is likelier than usual.", "r²SCAN+U can choose the wrong magnetic order, or give one to a crystal that really has none."], "structure": {"cell": {"a": 6.133, "c": 15.37}, "sites": [["Cs", "2a", 0, 0, 0], ["Ra", "4d", 0, 0.5, 0.25], ["Cr", "4e", 0, 0, 0.3753], ["F", "2b", 0, 0, 0.5], ["F", "4e", 0, 0, 0.251], ["F", "16m", 0.2202, 0.2202, 0.3682]], "relaxed_in": "r²SCAN+U (U = 1 eV on Cr)", "starting_structure": "a guess, made by putting other elements into another crystal's structure, with its cell estimated from like compounds, by learned potentials and a fit to DFT's volumes"}, "values": {"band_gap_eV": 5.86, "gap_type": "indirect", "valence_top_at": "zone-boundary point k = (0.5, 0.5, 0.5)", "conduction_bottom_at": "zone-boundary point k = (0, 0, 1)", "least_direct_gap_eV": 5.91, "least_direct_gap_at": "zone-boundary point k = (0, 0, 1)", "band_gap_with_spin_orbit_eV": 5.86, "sizes_of_the_largest_moments_within_atomic_spheres_μB": {"Cr": 2.42}}, "ground_state": {"method": "r²SCAN+U", "program": "dft", "energy_above_hull_meV_per_atom": 0, "band_gap_eV": 4.08, "band_gap_with_spin_orbit_eV": 4.08, "magnetic_order": "antiferromagnetic"}, "notes_on_the_results": {"notes": ["Spin–orbit coupling doesn't change the gap in r²SCAN+U on this structure, and so is taken not to change HSE06's."]}, "run_times": {"this_property": ["HSE06 single point with band energies (16 atoms, 3×3×3 k-mesh, bands at 4 k-points, spin-polarised): 39 s on 32 vCPUs (Intel Xeon)."]}}